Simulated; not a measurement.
{"material": "amorphous SiO₂/largely crystalline HfO₂ with an oxide layer of 75% Be and 25% In", "family": "dipole layers between amorphous silica and largely crystalline hafnia", "design": {"dopant": "In", "codopant": "Be", "share": 75}, "added_cations_1e14_per_cm2": {"Be": 5.44, "In": 1.81}, "method": "Learned potentials made this structure. NEP89 quenched the two films, and PET-MAD relaxed them, and then, with every mass set to 25 u, melted the middle of the stack at 5000 K, held it at 3200 K for 4.5 ps, cooled it to 1400 K in 9 ps and then to 100 K, and relaxed it. r²SCAN at 500 eV (PAW, Γ point, dipole correction) then relaxed it for up to 12 steps, towards 0.12 eV/Å. Atoms tagged 0 stayed where the potentials put them, and those tagged 2 moved as one body. The undoped stacks' and crystalline oxides' values were calculated beforehand in the DFT code, with the same PAW files. A threshold shift is the vacuum step of a blank, which is the same stack with a layer of HfO₂, less this stack's.", "check_against_measurements": "This method missed its check: for six elements, differences between mean shifts were 0.32 V off, where 0.25 was allowed and predicting no change gives 0.44. That supports a large change's direction, and not its size. The other quantities are unchecked. No measured shift was compared for Be. No measured shift was compared for In.", "limits": "There is no silicon channel, gate metal or fixed charge, and the layer was put at the interface by hand. The potentials have no explicit long-range electrostatics. PET-MAD's energies favour large dipoles more than r²SCAN's do, so it probably exaggerates differences between layers. The slab's free faces can set its gap. The melt's height is fixed by an assumed volume for each oxide, which the added thickness mostly repeats.", "note": "This is one small glass. Its step scatters from glass to glass by 0.6 to 1.2 V, depending on the layer, so only the mean of many is a prediction. A state's shares are as the DFT code divides it among the atoms, and another division would give other shares.", "zero_of_the_shifts": "The blank only adds HfO₂ to HfO₂, which should shift nothing, yet its vacuum step lies 0.26 ± 0.05 V from that of the stack with no layer, for an unknown cause. So the zero of these shifts is unsure by about that much, and those from the blank were mostly more negative than the measured ones.", "threshold_shift_of_all_cells_V": {"mean": 0.143, "standard_error": 0.076, "cells": 128, "mean_from_the_stack_with_no_layer": 0.407}, "r2SCAN": {"vacuum_step_hafnia_less_silica_eV": -2.313, "slab_gap_eV": 3.069, "highest_filled_state_shares": {"Si": 0.03, "O": 0.95, "Hf": 0.0, "Be": 0.02, "In": 0.0}, "lowest_empty_state_shares": {"Si": 0.0, "O": 0.48, "Hf": 0.26, "Be": 0.0, "In": 0.25}, "threshold_shift_V": 0.171, "largest_force_left_eV_per_angstrom": 0.088, "dopants": {"Be": {"effective_coordination_number": 3.2, "oxygen_bond_angstrom": 1.561, "share_of_its_oxygens_on_Si": 0.47, "share_of_its_oxygens_on_Hf": 0.76}, "In": {"effective_coordination_number": 4.71, "oxygen_bond_angstrom": 2.105, "share_of_its_oxygens_on_Si": 0.1, "share_of_its_oxygens_on_Hf": 0.9}}, "Si_O_Si_bridges": 41, "oxygens_on_one_Si": 15, "O_O_bonds": 0}, "structure_from_the_learned_potentials": {"cell_angstrom": [10.5, 10.5, 28.0], "elements": "Si Si O O O Si O Si Si O O Si O O Si O O O O O O Si O O Si Si Si Si O O O Si O O O O Si O Si O O O O O Si O O O Si O O Si O Si O O Si O O O Si O Si O O O O O Si O Si O Hf O Hf O O O O O O O O O Hf Hf Hf Hf O O O O O O O Hf Hf Hf O O O O O Hf Hf O O O O Hf O Hf O O O Hf O Hf Hf O Hf O O Hf O O O O Hf Hf Hf O Hf O O O O O Hf O Hf O O O O O Be O O Be In In O O Be Be O Be Be O O", "tags": "11010011101110000100101101000010011000100000001101111100010111110011101111111111112121212122211211222122222122221212212212121221212111212111122211111111111111111", "positions_angstrom": [[9.37, 6.434, 12.012], [5.669, 7.504, 9.495], [6.332, 1.3, 5.188], [2.738, 5.91, 13.455], [5.314, 8.679, 8.396], [4.929, 1.329, 6.042], [4.152, 1.437, 12.146], [8.303, 3.897, 10.563], [1.184, 2.961, 13.111], [9.841, 3.925, 6.916], [6.88, 4.102, 11.321], [1.913, 9.987, 13.048], [0.444, 6.607, 12.28], [1.359, 10.039, 5.435], [8.41, 9.022, 7.382], [3.289, 8.158, 5.615], [5.456, 6.79, 6.412], [9.221, 5.125, 11.052], [3.045, 9.826, 7.628], [9.927, 9.384, 6.954], [4.42, 6.58, 10.002], [8.284, 3.799, 7.377], [2.795, 2.203, 9.993], [0.11, 3.878, 13.878], [10.483, 0.13, 6.08], [8.04, 9.024, 16.344], [7.74, 1.018, 5.963], [6.879, 6.454, 7.106], [4.402, 2.863, 6.122], [0.426, 1.409, 6.95], [1.181, 3.472, 11.582], [3.821, 6.833, 6.394], [3.861, 0.31, 5.352], [4.146, 0.995, 16.917], [8.464, 6.286, 13.377], [8.003, 7.577, 6.778], [0.567, 2.962, 7.342], [3.082, 6.84, 7.873], [1.696, 3.401, 10.069], [7.867, 2.301, 6.949], [8.279, 9.181, 8.974], [9.19, 0.723, 5.209], [6.716, 6.516, 8.725], [3.444, 5.372, 5.768], [4.472, 10.071, 8.401], [1.948, 3.514, 6.767], [8.769, 1.043, 13.53], [4.219, 0.006, 9.918], [2.856, 9.693, 5.998], [8.801, 2.398, 11.072], [6.699, 1.8, 12.555], [3.375, 5.745, 9.055], [6.455, 8.253, 10.695], [8.148, 1.244, 12.001], [8.104, 3.951, 8.969], [0.556, 2.949, 8.96], [3.469, 4.04, 6.718], [2.996, 0.146, 14.126], [7.447, 10.14, 6.744], [7.674, 7.39, 16.369], [6.335, 3.437, 12.685], [0.436, 9.706, 13.864], [1.609, 7.035, 13.301], [2.349, 8.406, 12.916], [3.98, 4.497, 8.223], [5.157, 0.792, 7.576], [2.173, 4.976, 9.819], [8.079, 10.308, 11.301], [3.316, 0.935, 10.909], [7.414, 4.981, 6.681], [7.961, 8.87, 10.539], [8.946, 7.789, 11.202], [7.671, 3.891, 18.103], [0.623, 6.953, 17.27], [3.54, 9.729, 15.988], [5.141, 1.674, 14.716], [4.018, 9.216, 17.959], [5.846, 7.798, 19.227], [7.498, 9.517, 17.827], [9.672, 9.1, 16.243], [6.506, 5.446, 18.025], [9.136, 2.623, 19.078], [2.36, 9.556, 22.803], [1.685, 0.176, 18.591], [2.358, 2.872, 21.278], [7.837, 0.902, 18.655], [5.857, 8.121, 21.283], [7.591, 7.036, 18.572], [4.108, 6.717, 20.797], [6.345, 2.566, 19.029], [9.359, 9.552, 22.808], [7.607, 9.239, 20.99], [2.357, 1.496, 22.75], [9.521, 7.883, 19.122], [9.708, 0.202, 18.59], [4.11, 0.206, 22.375], [2.783, 4.316, 17.65], [7.121, 1.42, 14.88], [2.358, 6.746, 22.753], [0.608, 9.239, 20.987], [0.611, 6.718, 20.796], [4.613, 8.278, 15.412], [0.608, 3.989, 20.985], [5.858, 2.873, 21.278], [7.609, 0.205, 22.376], [2.356, 4.304, 22.804], [7.606, 6.719, 20.797], [0.685, 4.1, 17.975], [4.107, 1.468, 20.794], [7.608, 5.456, 22.376], [0.61, 1.467, 20.792], [9.358, 2.872, 21.277], [8.92, 5.367, 18.857], [5.859, 4.3, 22.807], [2.538, 2.661, 18.987], [4.108, 5.456, 22.378], [7.609, 1.468, 20.793], [3.757, 4.578, 14.419], [0.609, 5.455, 22.375], [9.359, 6.743, 22.75], [0.525, 9.094, 18.048], [4.108, 3.99, 20.989], [2.505, 5.613, 19.067], [9.358, 8.122, 21.282], [2.058, 8.107, 19.21], [4.111, 9.242, 20.986], [9.358, 1.492, 22.746], [8.558, 4.486, 16.263], [2.359, 8.122, 21.28], [3.892, 7.327, 18.683], [0.609, 0.206, 22.374], [5.518, 5.776, 14.972], [0.557, 1.87, 18.468], [1.638, 9.214, 16.287], [5.858, 9.55, 22.812], [3.931, 6.268, 17.022], [9.359, 4.302, 22.805], [7.326, 9.992, 15.257], [7.509, 5.602, 14.951], [7.592, 1.896, 16.812], [0.378, 5.945, 18.91], [5.859, 1.49, 22.745], [7.609, 3.99, 20.988], [5.855, 6.741, 22.752], [0.789, 1.41, 13.132], [7.208, 3.684, 14.085], [3.801, 1.502, 13.613], [0.858, 7.265, 14.76], [4.882, 3.992, 12.92], [1.239, 6.429, 15.978], [0.025, 3.74, 15.875], [3.664, 0.636, 18.871], [0.435, 1.866, 16.534], [1.882, 4.993, 15.894], [4.494, 2.153, 16.055], [10.236, 0.566, 13.73], [2.673, 2.918, 13.864], [0.453, 8.815, 15.224], [4.783, 6.861, 15.833], [4.138, 3.598, 16.277], [2.102, 10.488, 11.499]]}, "structure_after_r2SCAN": {"cell_angstrom": [10.5, 10.5, 28.0], "elements": "Si Si O O O Si O Si Si O O Si O O Si O O O O O O Si O O Si Si Si Si O O O Si O O O O Si O Si O O O O O Si O O O Si O O Si O Si O O Si O O O Si O Si O O O O O Si O Si O Hf O Hf O O O O O O O O O Hf Hf Hf Hf O O O O O O O Hf Hf Hf O O O O O Hf Hf O O O O Hf O Hf O O O Hf O Hf Hf O Hf O O Hf O O O O Hf Hf Hf O Hf O O O O O Hf O Hf O O O O O Be O O Be In In O O Be Be O Be Be O O", "tags": "11010011101110000100101101000010011000100000001101111100010111110011101111111111112121212122211211222122222122221212212212121221212111212111122211111111111111111", "positions_angstrom": [[9.291, 6.526, 11.99], [5.67, 7.506, 9.493], [6.332, 1.3, 5.188], [2.659, 6.104, 13.43], [5.314, 8.679, 8.396], [4.929, 1.329, 6.042], [4.048, 1.497, 12.11], [8.217, 3.988, 10.556], [1.066, 2.965, 13.033], [9.841, 3.925, 6.916], [6.761, 4.191, 11.251], [1.677, 10.191, 12.95], [0.375, 6.622, 12.22], [1.359, 10.039, 5.435], [8.41, 9.022, 7.382], [3.289, 8.158, 5.615], [5.456, 6.79, 6.412], [9.099, 5.245, 11.015], [3.045, 9.826, 7.628], [9.927, 9.384, 6.954], [4.427, 6.577, 10.003], [8.284, 3.799, 7.377], [2.841, 2.275, 9.913], [-0.095, 3.817, 13.735], [10.483, 0.13, 6.08], [7.782, 9.118, 16.212], [7.74, 1.018, 5.963], [6.879, 6.454, 7.106], [4.402, 2.863, 6.122], [0.426, 1.409, 6.95], [1.139, 3.458, 11.517], [3.821, 6.833, 6.394], [3.861, 0.31, 5.352], [3.862, 1.1, 16.787], [8.375, 6.364, 13.348], [8.003, 7.577, 6.778], [0.567, 2.962, 7.342], [3.082, 6.84, 7.873], [1.704, 3.427, 10.024], [7.867, 2.301, 6.949], [8.279, 9.181, 8.974], [9.19, 0.723, 5.209], [6.716, 6.516, 8.725], [3.444, 5.372, 5.768], [4.472, 10.071, 8.401], [1.948, 3.514, 6.767], [8.629, 1.181, 13.503], [4.201, 0.023, 9.913], [2.856, 9.693, 5.998], [8.726, 2.511, 11.099], [6.56, 1.893, 12.483], [3.382, 5.752, 9.051], [6.434, 8.275, 10.696], [8.028, 1.346, 11.962], [8.104, 3.951, 8.969], [0.556, 2.949, 8.96], [3.469, 4.04, 6.718], [2.796, 0.27, 14.058], [7.447, 10.14, 6.744], [7.415, 7.484, 16.247], [6.165, 3.528, 12.59], [0.209, 9.788, 13.798], [1.491, 7.184, 13.225], [2.136, 8.59, 12.826], [3.98, 4.497, 8.223], [5.157, 0.792, 7.576], [2.163, 5.006, 9.808], [7.968, 10.416, 11.253], [3.268, 0.985, 10.84], [7.414, 4.981, 6.681], [7.913, 8.948, 10.534], [8.921, 7.933, 11.26], [7.389, 3.96, 17.977], [0.338, 7.005, 17.128], [3.288, 9.824, 15.867], [4.96, 1.801, 14.642], [3.74, 9.313, 17.864], [5.555, 7.85, 19.093], [7.212, 9.61, 17.685], [9.416, 9.171, 16.13], [6.238, 5.523, 17.843], [8.84, 2.7, 18.965], [2.053, 9.612, 22.669], [1.382, 0.265, 18.46], [2.051, 2.928, 21.144], [7.536, 0.971, 18.536], [5.551, 8.177, 21.149], [7.305, 7.099, 18.437], [3.801, 6.773, 20.663], [6.035, 2.644, 18.913], [9.053, 9.608, 22.674], [7.301, 9.295, 20.857], [2.051, 1.552, 22.616], [9.236, 7.952, 18.987], [9.406, 0.288, 18.454], [3.803, 0.262, 22.241], [2.512, 4.381, 17.511], [6.928, 1.533, 14.782], [2.052, 6.802, 22.619], [0.302, 9.295, 20.854], [0.304, 6.774, 20.662], [4.42, 8.41, 15.317], [0.301, 4.045, 20.851], [5.552, 2.929, 21.144], [7.303, 0.261, 22.242], [2.049, 4.36, 22.67], [7.3, 6.775, 20.663], [0.399, 4.162, 17.834], [3.8, 1.524, 20.66], [7.302, 5.512, 22.242], [0.304, 1.523, 20.658], [9.052, 2.928, 21.143], [8.629, 5.439, 18.746], [5.553, 4.356, 22.673], [2.233, 2.734, 18.86], [3.801, 5.512, 22.244], [7.303, 1.524, 20.659], [3.61, 4.684, 14.321], [0.302, 5.511, 22.241], [9.052, 6.799, 22.616], [0.239, 9.171, 17.922], [3.802, 4.046, 20.856], [2.234, 5.682, 18.914], [9.052, 8.178, 21.148], [1.748, 8.159, 19.073], [3.805, 9.298, 20.852], [9.052, 1.548, 22.612], [8.32, 4.588, 16.162], [2.053, 8.178, 21.146], [3.6, 7.411, 18.531], [0.303, 0.262, 22.24], [5.311, 5.892, 14.865], [0.242, 1.944, 18.313], [1.397, 9.289, 16.197], [5.551, 9.606, 22.678], [3.644, 6.386, 16.854], [9.052, 4.358, 22.671], [7.097, 10.094, 15.119], [7.302, 5.72, 14.854], [7.324, 2.011, 16.722], [0.095, 6.01, 18.766], [5.553, 1.546, 22.611], [7.302, 4.046, 20.854], [5.549, 6.797, 22.619], [0.693, 1.386, 13.054], [7.004, 3.791, 14.005], [3.645, 1.595, 13.556], [0.691, 7.37, 14.662], [4.706, 4.082, 12.808], [1.014, 6.494, 15.86], [-0.238, 3.834, 15.732], [3.363, 0.732, 18.73], [0.085, 1.915, 16.376], [1.62, 5.049, 15.762], [4.295, 2.26, 15.97], [10.06, 0.663, 13.731], [2.523, 2.983, 13.818], [0.233, 8.889, 15.121], [4.548, 6.979, 15.693], [3.94, 3.707, 16.201], [1.987, 10.615, 11.382]]}, "run_times": ["melt and quench of 2 cells with the learned potential PET-MAD, 64 runs (161 atoms): 4,097 to 6,039 s each on 4 vCPUs (AMD EPYC).", "r²SCAN relaxation, 128 runs (161 atoms): 120 to 942 s each on 16 vCPUs (AMD EPYC, Intel Xeon).", "HSE06 single point, 4 runs (161 atoms): 430 to 622 s each on 16 vCPUs (AMD EPYC)."]}